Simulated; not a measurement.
{"formula": "MgIn2S4", "space_group": "Imma", "property": "an insulator's gap by GW with its levels iterated, and r²SCAN's screening held", "method": {"name": "evGW₀, starting from the crystal as relaxed in r²SCAN", "program": "VASP 6.6.1; our DFT code", "as_run": ["evGW₀, by VASP on top of our DFT code's G₀W₀, on the structure that r²SCAN relaxed in our DFT code, without spin–orbit coupling or phonons. The levels in G are iterated, while the orbitals and the screening stay r²SCAN's."], "by_quantity": ["band gap, least direct gap: evGW₀"], "in_general": "The quasiparticle levels are put back into the Green's function until they reproduce themselves, while the orbitals and the screening stay r²SCAN's. That suits s and p semiconductors, and fails where r²SCAN's bands are poor. Spin–orbit coupling and phonons are left out. On nine simple solids it missed measured gaps, with phonons' effect removed, by 0.1 eV on average and 0.4 at worst. Our DFT code calculates the first step and VASP the further cycles. Our own scripts extrapolate the first step in plane waves and k-points, add the cycles' change, and interpolate onto denser bands.", "caveats": ["The real crystal is a cubic spinel that is mostly inverse, with Mg and In mixed on the octahedral sites. This is an ordered model of the wholly inverse one, in Imma, whose a and b axes lie at 45° to the cube's."]}, "notes": ["evGW₀, by VASP on top of our DFT code's G₀W₀, on the structure that r²SCAN relaxed in our DFT code, without spin–orbit coupling or phonons. The levels in G are iterated, while the orbitals and the screening stay r²SCAN's."], "values": {"band_gap_by_evGW₀_in_eV": 2.39, "least_direct_gap_by_evGW₀_in_eV": 2.42}, "structure": {"cell": {"a": 7.662, "b": 7.579, "c": 10.729}, "sites": [["Mg", "4a", 0, 0, 0], ["In", "4c", 0.25, 0.25, 0.25], ["In", "4e", 0, 0.25, 0.6152], ["S", "8h", 0, 0.0121, 0.2417], ["S", "8i", 0.2283, 0.25, 0.0083]], "relaxed_in": "r²SCAN", "starting_structure": "a guess, made by putting its elements into the structure of NiFe2O4 from the Materials Project"}, "notes_on_the_results": {"notes": ["Band gap by evGW₀: 2.39 eV, indirect, from a point near k = (0, 0.5, 0) to Γ. The least direct gap is 2.42 eV, at Γ. Other k-points, in another valley or along a flat band, lie so near an edge in energy that whether the gap is direct is too close to tell. Taken at face value, the valence band is 0.02 eV lower at Γ than at a point near k = (0, 0.5, 0). Here k is in the reciprocal axes of the conventional cell.", "Between the two edge states r²SCAN gives a gap of 1.53 eV, one step of GW from it gives 2.27 and evGW₀ gives 2.39.", "One step keeps only the share Z of the correction, 0.76 at the top and 0.80 at the bottom, and iterating the levels restores part of the rest.", "Convergence: the first step is our DFT code's, extrapolated in its k-mesh and basis, with a remainder that is fitted to higher cutoffs in small cells. What the cycles add to it is VASP's, on 8 k-points with the screening cut off at 100 eV. The numerical error is about ±0.08 eV, its largest part from the first step's extrapolations.", "Spin–orbit coupling changes r²SCAN's gap by under 0.02 eV, which isn't included."], "on_the_method": {"caveats": ["The numerical error is about ±0.08 eV, its largest part from the first step's extrapolations."], "uncertainty_of_the_calculation": {"band gap": "0.08 eV"}}}, "run_times": {"this_calculation": ["Our DFT code, G₀W₀@r²SCAN quasiparticle energies with their ground state, 5 runs (14 atoms): from 7 s (1 k-point, 767 bands, 100 eV screening cutoff) to 26 s (16 k-points, 767 bands, 100 eV screening cutoff) on 4 vCPUs (AMD EPYC), summing to 84 s.", "Our DFT code, G₀W₀@r²SCAN quasiparticle energies with their ground state, 2 runs (14 atoms): 30 s (32 k-points, 767 bands, 100 eV screening cutoff) and 35 s (1 k-point, 3,041 bands, 260 eV screening cutoff) on 16 vCPUs.", "Our DFT code, r²SCAN single point with band energies, 3 runs (14 atoms, 3×3×3 k-mesh, bands at 1 k-point): 5 s each on 4 vCPUs (AMD EPYC), summing to 15 s.", "Our DFT code, r²SCAN+SOC single point with band energies (14 atoms, 3×3×3 k-mesh, with a search for the band edges over many further k-points): 12 s on 16 vCPUs (AMD EPYC)."]}}